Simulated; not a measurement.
{"material": "amorphous SiO₂/largely crystalline HfO₂ with an oxide layer of 50% Be and 50% In", "family": "dipole layers between amorphous silica and largely crystalline hafnia", "design": {"dopant": "Be", "codopant": "In", "share": 50}, "added_cations_1e14_per_cm2": {"Be": 3.63, "In": 3.63}, "method": "Learned potentials made this structure. NEP89 quenched the two films, and PET-MAD relaxed them, and then, with every mass set to 25 u, melted the middle of the stack at 5000 K, held it at 3200 K for 4.5 ps, cooled it to 1400 K in 9 ps and then to 100 K, and relaxed it. r²SCAN at 500 eV (PAW, Γ point, dipole correction) then relaxed it for up to 12 steps, towards 0.12 eV/Å. Atoms tagged 0 stayed where the potentials put them, and those tagged 2 moved as one body. The undoped stacks' and crystalline oxides' values were calculated beforehand in the DFT code, with the same PAW files. A threshold shift is the vacuum step of a blank, which is the same stack with a layer of HfO₂, less this stack's.", "check_against_measurements": "This method missed its check: for six elements, differences between mean shifts were 0.32 V off, where 0.25 was allowed and predicting no change gives 0.44. That supports a large change's direction, and not its size. The other quantities are unchecked. No measured shift was compared for Be. No measured shift was compared for In.", "limits": "There is no silicon channel, gate metal or fixed charge, and the layer was put at the interface by hand. The potentials have no explicit long-range electrostatics. PET-MAD's energies favour large dipoles more than r²SCAN's do, so it probably exaggerates differences between layers. The slab's free faces can set its gap. The melt's height is fixed by an assumed volume for each oxide, which the added thickness mostly repeats.", "note": "This is one small glass. Its step scatters from glass to glass by 0.6 to 1.2 V, depending on the layer, so only the mean of many is a prediction. A state's shares are as the DFT code divides it among the atoms, and another division would give other shares.", "zero_of_the_shifts": "The blank only adds HfO₂ to HfO₂, which should shift nothing, yet its vacuum step lies 0.26 ± 0.05 V from that of the stack with no layer, for an unknown cause. So the zero of these shifts is unsure by about that much, and those from the blank were mostly more negative than the measured ones. This layer's mean shift is negative from the blank and positive from the stack with no layer, so the calculation doesn't show which way it moves a threshold.", "threshold_shift_of_all_cells_V": {"mean": -0.078, "standard_error": 0.077, "cells": 125, "mean_from_the_stack_with_no_layer": 0.182}, "r2SCAN": {"vacuum_step_hafnia_less_silica_eV": -0.956, "slab_gap_eV": 3.423, "highest_filled_state_shares": {"O": 0.95, "Si": 0.0, "Hf": 0.05, "Be": 0.0, "In": 0.0}, "lowest_empty_state_shares": {"O": 0.51, "Si": 0.02, "Hf": 0.13, "Be": 0.01, "In": 0.33}, "threshold_shift_V": -0.968, "largest_force_left_eV_per_angstrom": 0.104, "dopants": {"Be": {"effective_coordination_number": 2.8, "oxygen_bond_angstrom": 1.536, "share_of_its_oxygens_on_Si": 0.67, "share_of_its_oxygens_on_Hf": 0.22}, "In": {"effective_coordination_number": 4.83, "oxygen_bond_angstrom": 2.132, "share_of_its_oxygens_on_Si": 0.26, "share_of_its_oxygens_on_Hf": 0.84}}, "Si_O_Si_bridges": 41, "oxygens_on_one_Si": 14, "O_O_bonds": 0}, "structure_from_the_learned_potentials": {"cell_angstrom": [10.5, 10.5, 28.0], "elements": "O O O O O Si O Si O O O O Si O Si O Si O Si O O O O Si O Si Si Si O Si O O O Si O Si Si O Si Si O O Si O O Si O Si O O O O O O O Si Si O O O O Si O O O O O O Si O O Si O O O O Hf O Hf Hf Hf Hf O O O O O O O Hf O O O O O O Hf O Hf Hf O O O O O O Hf O O O O Hf O Hf O O O Hf O Hf O O O O Hf O O O O O Hf Hf Hf O O Hf Hf O O Hf O Hf Hf Hf O O O Be In In O O Be Be Be In In O O O O O", "tags": "111010001010100110011111111010010001111111010010001100111010000001000010112111222221212221211121221211112122112121212222221122122212111112112112111111111111111111", "positions_angstrom": [[6.971, 2.364, 9.159], [2.397, 7.653, 9.705], [6.566, 4.608, 11.394], [7.817, 4.798, 7.847], [6.919, 0.069, 9.706], [1.522, 1.25, 6.096], [5.402, 3.393, 7.59], [4.64, 0.647, 6.228], [4.338, 9.516, 11.12], [2.52, 8.545, 5.276], [4.645, 4.835, 9.557], [1.077, 5.396, 6.577], [5.835, 1.175, 9.095], [9.558, 6.74, 7.808], [8.636, 4.002, 6.691], [9.318, 1.159, 9.171], [1.552, 7.64, 11.126], [3.071, 0.876, 5.982], [10.462, 2.067, 8.45], [0.597, 8.941, 11.049], [5.628, 4.819, 16.933], [0.652, 6.372, 11.527], [2.203, 7.769, 15.681], [9.638, 5.704, 11.522], [10.469, 0.918, 11.747], [2.173, 7.053, 17.192], [3.58, 0.306, 10.494], [1.106, 8.886, 5.994], [8.453, 6.683, 11.982], [4.436, 5.568, 5.595], [0.708, 10.421, 5.534], [0.79, 2.576, 9.862], [4.964, 9.688, 5.594], [10.241, 6.297, 6.389], [1.336, 2.779, 5.491], [4.367, 8.062, 11.794], [5.961, 5.589, 10.264], [7.757, 1.798, 11.589], [1.972, 3.031, 14.346], [7.951, 1.336, 10.012], [7.172, 6.365, 9.46], [9.51, 5.236, 9.956], [2.011, 4.146, 6.123], [0.657, 9.45, 13.48], [1.316, 8.785, 7.62], [4.153, 4.334, 8.075], [2.506, 1.045, 11.405], [5.995, 3.208, 6.066], [0.04, 7.7, 5.611], [4.352, 5.691, 7.216], [2.843, 7.613, 12.185], [5.696, 8.298, 18.806], [7.597, 3.036, 5.96], [9.241, 5.176, 5.722], [2.871, 10.229, 9.166], [1.141, 1.918, 11.335], [10.299, 9.848, 12.175], [9.753, 3.099, 7.432], [8.704, 9.755, 12.23], [5.626, 4.54, 5.201], [3.855, 8.33, 7.515], [4.02, 8.399, 5.885], [4.667, 7.1, 5.149], [5.421, 1.825, 5.462], [1.115, 1.322, 7.641], [4.669, 1.452, 10.18], [2.792, 3.655, 7.476], [5.012, 0.698, 7.812], [2.661, 8.774, 8.538], [3.067, 4.83, 5.081], [1.939, 1.739, 15.311], [8.626, 5.834, 8.777], [7.729, 8.179, 17.236], [6.436, 3.134, 13.56], [2.294, 2.024, 22.918], [5.398, 8.296, 16.031], [6.002, 6.891, 17.338], [5.308, 6.889, 11.126], [7.543, 8.421, 22.49], [2.292, 5.835, 21.395], [0.543, 8.422, 22.493], [0.543, 3.171, 22.493], [7.544, 6.948, 21.102], [9.287, 0.326, 19.055], [0.542, 9.673, 20.908], [5.877, 0.365, 19.309], [0.544, 1.7, 21.103], [5.794, 7.276, 22.917], [0.544, 4.423, 20.91], [6.836, 6.822, 13.135], [9.291, 9.715, 22.864], [3.444, 3.647, 14.199], [7.744, 7.766, 14.464], [2.228, 8.255, 18.343], [9.292, 2.024, 22.916], [5.614, 3.138, 19.019], [4.044, 8.421, 22.494], [7.542, 1.699, 21.102], [5.695, 1.661, 17.634], [5.792, 5.835, 21.395], [5.765, 5.716, 19.237], [7.82, 2.717, 17.737], [3.932, 3.053, 16.907], [0.764, 0.316, 17.189], [2.293, 7.275, 22.919], [0.832, 6.045, 17.404], [5.792, 0.586, 21.392], [9.293, 7.274, 22.918], [2.166, 0.308, 19.259], [2.385, 5.571, 19.336], [4.041, 4.421, 20.912], [0.543, 9.503, 18.771], [7.542, 9.672, 20.907], [9.361, 6.96, 17.762], [4.041, 9.671, 20.909], [0.801, 4.089, 14.659], [2.29, 9.716, 22.867], [2.292, 0.586, 21.393], [0.543, 6.949, 21.104], [9.293, 0.586, 21.392], [5.793, 2.025, 22.917], [5.792, 4.467, 22.869], [9.326, 8.224, 19.273], [9.362, 5.304, 19.196], [7.543, 3.171, 22.493], [4.043, 1.699, 21.104], [7.218, 0.228, 17.222], [4.043, 6.948, 21.106], [7.541, 4.422, 20.91], [2.29, 4.466, 22.87], [5.142, 3.876, 15.158], [9.293, 5.835, 21.394], [7.415, 9.455, 18.829], [2.419, 3.14, 18.852], [3.994, 0.504, 17.364], [2.322, 1.714, 17.403], [4.069, 4.464, 18.548], [9.292, 4.464, 22.866], [0.18, 2.832, 17.656], [9.266, 1.387, 17.293], [5.793, 9.717, 22.866], [7.313, 4.367, 18.724], [0.785, 4.41, 18.814], [4.043, 3.17, 22.494], [3.636, 6.27, 17.196], [6.917, 0.407, 13.803], [5.171, 8.194, 13.199], [0.21, 3.96, 13.28], [4.029, 7.36, 14.824], [0.472, 9.701, 15.407], [5.992, 2.07, 15.676], [5.455, 5.779, 14.31], [6.545, 1.784, 14.287], [6.93, 3.275, 12.116], [7.794, 0.426, 12.552], [3.975, 9.504, 18.812], [7.325, 9.552, 15.39], [9.172, 0.31, 15.59], [7.793, 5.765, 17.312], [9.588, 4.409, 12.45], [1.34, 2.911, 12.659], [10.466, 8.449, 16.983]]}, "structure_after_r2SCAN": {"cell_angstrom": [10.5, 10.5, 28.0], "elements": "O O O O O Si O Si O O O O Si O Si O Si O Si O O O O Si O Si Si Si O Si O O O Si O Si Si O Si Si O O Si O O Si O Si O O O O O O O Si Si O O O O Si O O O O O O Si O O Si O O O O Hf O Hf Hf Hf Hf O O O O O O O Hf O O O O O O Hf O Hf Hf O O O O O O Hf O O O O Hf O Hf O O O Hf O Hf O O O O Hf O O O O O Hf Hf Hf O O Hf Hf O O Hf O Hf Hf Hf O O O Be In In O O Be Be Be In In O O O O O", "tags": "111010001010100110011111111010010001111111010010001100111010000001000010112111222221212221211121221211112122112121212222221122122212111112112112111111111111111111", "positions_angstrom": [[7.012, 2.328, 9.084], [2.44, 7.639, 9.681], [6.651, 4.57, 11.262], [7.817, 4.798, 7.847], [6.923, 0.048, 9.69], [1.522, 1.25, 6.096], [5.402, 3.393, 7.59], [4.64, 0.647, 6.228], [4.403, 9.517, 11.029], [2.52, 8.545, 5.276], [4.644, 4.85, 9.548], [1.077, 5.396, 6.577], [5.857, 1.164, 9.076], [9.558, 6.74, 7.808], [8.636, 4.002, 6.691], [9.349, 1.107, 9.144], [1.62, 7.646, 11.11], [3.071, 0.876, 5.982], [10.462, 2.067, 8.45], [0.652, 8.941, 11.006], [5.963, 4.965, 16.836], [0.75, 6.348, 11.472], [2.516, 7.99, 15.64], [9.744, 5.672, 11.48], [10.556, 0.922, 11.846], [2.508, 7.228, 17.133], [3.614, 0.307, 10.454], [1.106, 8.886, 5.994], [8.584, 6.688, 11.919], [4.436, 5.568, 5.595], [0.708, 10.421, 5.534], [0.79, 2.554, 9.872], [4.964, 9.688, 5.594], [10.241, 6.297, 6.389], [1.336, 2.779, 5.491], [4.438, 8.084, 11.749], [5.986, 5.593, 10.229], [7.831, 1.819, 11.512], [2.181, 3.1, 14.271], [7.974, 1.3, 9.955], [7.19, 6.403, 9.435], [9.536, 5.202, 9.924], [2.011, 4.146, 6.123], [0.611, 9.321, 13.458], [1.316, 8.785, 7.62], [4.153, 4.334, 8.075], [2.552, 1.017, 11.397], [5.995, 3.208, 6.066], [0.04, 7.7, 5.611], [4.352, 5.691, 7.216], [2.915, 7.662, 12.155], [6.088, 8.442, 18.726], [7.597, 3.036, 5.96], [9.241, 5.176, 5.722], [2.865, 10.24, 9.145], [1.201, 1.913, 11.338], [10.339, 9.821, 12.142], [9.753, 3.099, 7.432], [8.735, 9.771, 12.068], [5.626, 4.54, 5.201], [3.855, 8.33, 7.515], [4.02, 8.399, 5.885], [4.667, 7.1, 5.149], [5.421, 1.825, 5.462], [1.115, 1.322, 7.641], [4.692, 1.47, 10.154], [2.792, 3.655, 7.476], [5.012, 0.698, 7.812], [2.661, 8.774, 8.538], [3.067, 4.83, 5.081], [2.25, 1.786, 15.211], [8.626, 5.834, 8.777], [8.113, 8.31, 17.152], [6.542, 3.197, 13.47], [2.684, 2.164, 22.84], [5.746, 8.468, 15.988], [6.384, 7.027, 17.254], [5.35, 6.888, 11.098], [7.934, 8.561, 22.413], [2.682, 5.975, 21.318], [0.933, 8.562, 22.416], [0.934, 3.311, 22.415], [7.934, 7.088, 21.025], [9.671, 0.471, 18.972], [0.933, 9.813, 20.831], [6.284, 0.495, 19.242], [0.934, 1.84, 21.026], [6.185, 7.416, 22.839], [0.934, 4.563, 20.833], [7.016, 6.992, 13.077], [9.681, 9.855, 22.786], [3.613, 3.81, 14.123], [7.967, 7.905, 14.378], [2.602, 8.402, 18.301], [9.682, 2.164, 22.839], [5.976, 3.29, 18.92], [4.434, 8.561, 22.416], [7.932, 1.838, 21.025], [6.12, 1.785, 17.598], [6.183, 5.975, 21.317], [6.143, 5.861, 19.144], [8.21, 2.852, 17.695], [4.162, 3.288, 16.794], [1.13, 0.462, 17.124], [2.683, 7.414, 22.842], [1.201, 6.192, 17.327], [6.182, 0.726, 21.315], [9.683, 7.414, 22.841], [2.542, 0.455, 19.179], [2.769, 5.724, 19.241], [4.431, 4.561, 20.834], [0.906, 9.65, 18.704], [7.933, 9.812, 20.829], [9.735, 7.096, 17.687], [4.431, 9.811, 20.832], [0.948, 4.077, 14.632], [2.681, 9.856, 22.79], [2.683, 0.726, 21.316], [0.934, 7.089, 21.026], [9.683, 0.726, 21.314], [6.183, 2.165, 22.84], [6.183, 4.607, 22.792], [9.695, 8.347, 19.212], [9.745, 5.442, 19.117], [7.933, 3.31, 22.416], [4.434, 1.839, 21.026], [7.621, 0.37, 17.159], [4.433, 7.088, 21.029], [7.931, 4.562, 20.832], [2.68, 4.606, 22.792], [5.342, 3.999, 15.092], [9.684, 5.975, 21.316], [7.817, 9.578, 18.763], [2.796, 3.275, 18.829], [4.382, 0.696, 17.324], [2.676, 1.87, 17.365], [4.433, 4.614, 18.462], [9.683, 4.604, 22.789], [0.588, 2.97, 17.588], [9.656, 1.538, 17.204], [6.184, 9.856, 22.789], [7.697, 4.512, 18.653], [1.171, 4.552, 18.748], [4.433, 3.31, 22.417], [3.972, 6.448, 17.069], [7.157, 0.524, 13.796], [5.299, 8.304, 13.114], [0.346, 3.955, 13.257], [4.348, 7.512, 14.85], [0.851, 9.859, 15.334], [6.279, 2.237, 15.65], [5.717, 5.904, 14.264], [6.738, 1.896, 14.246], [7.015, 3.288, 12.021], [7.918, 0.488, 12.484], [4.361, 9.644, 18.731], [7.69, 9.696, 15.341], [9.544, 0.482, 15.504], [8.162, 5.893, 17.232], [9.71, 4.395, 12.432], [1.49, 2.951, 12.608], [10.83, 8.611, 16.936]]}, "run_times": ["melt and quench of 2 cells with the learned potential PET-MAD, 64 runs (162 atoms): 2,107 to 5,176 s each on 4 vCPUs (AMD EPYC, Intel Xeon).", "r²SCAN relaxation, 128 runs (162 atoms): 114 to 849 s each on 16 vCPUs (AMD EPYC, Intel Xeon).", "HSE06 single point, 4 runs (162 atoms): 663 to 802 s each on 16 vCPUs (Intel Xeon)."]}